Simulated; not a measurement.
{"formula": "CsLiMoO4", "space_group": "F-43m", "property": "band gap", "method": {"name": "HSE06, without phonons or spin–orbit coupling, but for the values that name the coupling", "program": "dft"}, "notes": ["The remaining notes are on the crystal's structure and ground state.", "A real form can lie above another if it is made at high pressure or temperature. DFT can also misrank two forms, as r²SCAN puts rutile above anatase, and hcp Co above bcc."], "caution": "The crystal's structure or ground state is in some doubt; see the notes after the results.", "values": {"band_gap_eV": 5.98, "gap_type": "indirect", "valence_top_at": "L", "conduction_bottom_at": "X", "least_direct_gap_eV": 6.12, "least_direct_gap_at": "Γ", "band_gap_with_spin_orbit_eV": 5.98}, "structure": {"cell": {"a": 8.415}, "sites": [["Cs", "4a", 0, 0, 0], ["Li", "4c", 0.25, 0.25, 0.25], ["Mo", "4b", 0.5, 0.5, 0.5], ["O", "16e", 0.379, 0.379, 0.379]], "relaxed_in": "r²SCAN", "starting_structure": "a calculated one from the Materials Project"}, "measured": ["The measured optical gap is 4.2 eV, at an unstated temperature, by an optical measurement, on a single crystal, taken here to be of the form with space group F-43m (Pandey et al., Journal of Crystal Growth, 2022).", "A measured optical gap includes the effect of vibrations, which usually narrow it, by as much as 1 eV in the widest gaps. The exciton's binding lowers it too, and only some calculations include that. It can lie above a calculated one where the gap is indirect or forbidden, or where it is read from a Tauc plot, which depends on the kind of transition that is assumed."], "ground_state": {"method": "r²SCAN", "program": "dft", "energy_above_hull_meV_per_atom": 7, "band_gap_eV": 4.91, "magnetic_order": "none"}, "notes_on_the_results": {"notes": ["Spin–orbit coupling doesn't change the gap in r²SCAN on this structure, and so is taken not to change HSE06's.", "The remaining notes are on the crystal's structure and ground state.", "The crystal lies 7 meV per atom above another structure of this formula, one from OQMD in space group Cc."], "on_the_method": {"known_error": "In our tests on 35 oxides of early transition metals to which it gave over 4 eV, HSE06's gap was always wider than the measured one, mostly an edge of absorption, by 1.0 eV on average."}}, "run_times": {"this_property": ["HSE06 single point (7 atoms, 4×4×4 k-mesh): 8 s on 16 vCPUs (AMD EPYC).", "r²SCAN+SOC single point with band energies (7 atoms, 4×4×4 k-mesh, with a search for the band edges over many further k-points): 9 s on 16 vCPUs (AMD EPYC).", "Together these used 4.5 vCPU-minutes.", "Of these, the runs added for a study of the band edges with spin–orbit coupling (methods run: r²SCAN+SOC) used 2.4 vCPU-minutes.", "A calculation may also rest on runs that weren't added for it."]}}